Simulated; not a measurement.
{"formula": "Au4Sn2Sb", "space_group": "P2_1/m", "property": "relaxed structure and formation energy", "method": {"name": "r²SCAN", "program": "dft", "known_error": "On alloys and other crystals with few anions or none in our tests, it missed measured formation enthalpies by 0.05 eV per atom and volumes by 1.5% on average. Its competing phases and elements may have used any of our builds. Put on one zero, their energies agreed within 0.13 meV per atom in nine of ten, but about one magnetic run in fifty ended in another state."}, "notes": ["A learned potential took the relaxation's first steps, and DFT finished it. No distortion of lower symmetry was looked for, except any that an order of spins or orbitals brings, so the crystal may be unstable against one.", "The values with spin–orbit coupling rest on a further run, with no atom moved. All the others leave it out.", "The hull is built from a list of measured and predicted phases of these elements, in the same method. Most of those were relaxed by a learned potential and then loosely by DFT, which in a few left the potential's cell as it was.", "In our tests the cohesive energies of 22 transition metals missed by 0.4 eV per atom on average, and a compound carries its elements' errors in proportion.", "The states at the Fermi level are averaged over about 0.1 eV.", "A label such as Au1 counts that element's sites, in the structure's order.", "The formation energy is relative to fcc Au, grey Sn and rhombohedral Sb.", "Our list of phases has no other structure of this formula, so none was compared.", "r²SCAN puts grey tin, the reference for Sn, about 0.1 eV per atom too far below white tin, the metal (against the real difference in Mehl et al., arXiv:2010.07168). So a metal's formation energy can be about 0.1 eV too high for each Sn atom, as our fit to measured intermetallics also finds, with a wide scatter. That changes its energy above the hull only where elemental Sn is a competing phase."], "structure": {"cell": {"a": 6.459, "b": 5.681, "c": 8.69, "beta": 105.89}, "sites": [["Au", "2e", 0.0249, 0.25, 0.3488], ["Au", "2e", 0.7693, 0.25, 0.9378], ["Au", "4f", 0.3612, 0.5032, 0.808], ["Sn", "2e", 0.218, 0.25, 0.0818], ["Sn", "2e", 0.9487, 0.25, 0.6738], ["Sb", "2e", 0.4349, 0.25, 0.5464]], "relaxed_in": "r²SCAN", "before_relaxation": {"source": "a calculated one from the Alexandria database", "space_group": "P2_1/m", "cell": {"a": 6.605, "b": 5.84, "c": 8.459, "beta": 106.37}, "sites": [["Au", "2e", 0.0173, 0.25, 0.3406], ["Au", "2e", 0.7656, 0.25, 0.9371], ["Au", "4f", 0.3666, 0.502, 0.8047], ["Sn", "2e", 0.2151, 0.25, 0.077], ["Sn", "2e", 0.9493, 0.25, 0.6675], ["Sb", "2e", 0.4333, 0.25, 0.5318]]}}, "values": {"formation_energy_eV_per_atom": -0.02, "energy_above_hull_meV_per_atom": 68, "cohesive_energy_eV_per_atom": 3.27, "band_gap_eV": 0.0, "states_at_fermi_level_per_eV_per_atom": 0.42, "unenhanced_sommerfeld_coefficient_mJ_per_K2_per_mol_of_atoms": 1.0, "density_g_per_cm3": 12.42, "volume_Å3_per_atom": 21.91, "magnetic_order": "none", "formation_energy_with_spin_orbit_eV_per_atom": -0.02, "band_gap_with_spin_orbit_eV": 0.0, "states_at_fermi_level_with_spin_orbit_per_eV_per_atom": 0.43, "dimensions_of_bonding": 3, "is_polar": false, "nearest_neighbours_Å": {"Au–Sb": 2.73, "Au–Au": 2.8, "Au–Sn": 2.82}, "neighbours": {"Au1": "1 Sb at 2.73 Å, 4 Sn (2 at 2.86, 1 at 2.92 and 1 at 3.00 Å) and 2 Au at 2.86 Å", "Au2": "4 Sn (1 at 2.82, 1 at 2.84 and 2 at 2.85 Å) and 4 Au (2 at 2.93 and 2 at 2.94 Å)", "Au3": "6 Au (5 at 2.80 to 2.94 and 1 at 3.33 Å), 1 Sb at 2.84 Å and 3 Sn (2 at 2.97 and 1 at 3.13 Å)", "Sn1": "8 Au at 2.82 to 3.13 Å", "Sn2": "6 Au at 2.84 to 3.00 Å and 1 Sb at 3.20 Å", "Sb": "3 Au (1 at 2.73 and 2 at 2.84 Å), 2 Sb at 3.13 Å and 1 Sn at 3.20 Å"}, "shortest_distances_of_other_pairs_Å": {"Sn–Sn": 3.5}, "lowest_mixture_of_other_formulas": [{"formula": "AuSn", "space_group": "P6_3/mmc", "share_of_atoms": 0.571, "formation_energy_eV_per_atom": -0.13, "structure_is_from": "the Materials Project"}, {"formula": "AuSb2", "space_group": "Pa-3", "share_of_atoms": 0.214, "formation_energy_eV_per_atom": -0.059, "structure_is_from": "the Materials Project"}, {"formula": "Au", "share_of_atoms": 0.214}], "energy_above_that_mixture_meV_per_atom": 68}, "notes_on_the_results": {"notes": ["No lower state came from starting with parallel spins."]}, "run_times": {"relaxation_and_ground_state": ["The learned potential PET-MAD, first guess at the structure, which DFT may not use (14 atoms): 12 s on 4 vCPUs (AMD EPYC).", "r²SCAN single point, 2 runs (14 atoms): 25 s (36 k-points, spin-polarised) and 38 s (120 k-points, light settings) on 4 vCPUs (Intel Xeon).", "r²SCAN single point, 3 runs (14 atoms): from 16 s (120 k-points, spin-polarised, light settings) to 31 s (288 k-points) on 16 vCPUs (Intel Xeon), summing to 63 s.", "r²SCAN relaxation, 2 runs (14 atoms, 6 steps): 22 s (120 k-points) and 45 s (288 k-points) on 16 vCPUs.", "r²SCAN single point with band energies (14 atoms, 160 k-points, bands at 234 k-points): 29 s on 16 vCPUs (Intel Xeon).", "r²SCAN single point with density of states (14 atoms, 80 k-points, 640-point k-mesh for the density of states): 19 s on 16 vCPUs (AMD EPYC).", "r²SCAN+SOC single point with density of states (14 atoms, 80 k-points, 640-point k-mesh for the density of states): 98 s on 16 vCPUs (Intel Xeon).", "Together these used 79 vCPU-minutes."]}}